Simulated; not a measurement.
{"formula": "ScHf2Rh3", "space_group": "P4/mmm", "property": "plasma frequency and Fermi velocity", "method": {"name": "r²SCAN", "program": "The DFT code and BoltzTraP2 26.3.1", "known_error": "In our tests on 28 metals, its plasma frequencies missed the measured ones by 13% in the median and were mostly too high, most of all in the magnets Fe and FeSn, at 1.7 and 2.6 times the measured."}, "notes": ["BoltzTraP2 interpolated the bands from 1200 irreducible k-points. The sums over the Fermi surface are at 300 K, without spin–orbit coupling. The plasma frequency is Drude's, unscreened. All electrons are taken to have one mean free path λ, which isn't calculated. Correlations that make electrons heavier are left out."], "structure": {"cell": {"a": 3.206, "c": 9.969}, "sites": [["Sc", "1a", 0, 0, 0], ["Hf", "2g", 0, 0, 0.3315], ["Rh", "1d", 0.5, 0.5, 0.5], ["Rh", "2h", 0.5, 0.5, 0.1713]], "relaxed_in": "r²SCAN", "starting_structure": "a calculated one from the Alexandria database"}, "values": {"plasma_frequency_eV": 5.86, "rms_fermi_velocity_1e5_m_per_s": 5.36, "resistivity_times_mean_free_path_1e-16_ohm_m2": 8.17, "lowest_plasma_frequency_eV": 5.58, "highest_plasma_frequency_eV": 6.36, "resistivity_times_mean_free_path_along_best_axis_1e-16_ohm_m2": 7.79, "resistivity_times_mean_free_path_along_worst_axis_1e-16_ohm_m2": 8.37}, "ground_state": {"method": "r²SCAN", "program": "dft", "energy_above_hull_meV_per_atom": 36, "magnetic_order": "none"}, "notes_on_the_results": {"notes": ["The plasma frequency is 5.58 eV in the ab plane and 6.36 along c, with a root mean square of 5.86. On their own k-mesh, these sums have 0.78 states per eV and atom at the Fermi level.", "The resistivity times λ is 8.37 × 10⁻¹⁶ Ω m² in the ab plane and 7.79 along c, with a harmonic mean of 8.17."]}, "run_times": {"this_property": ["r²SCAN single point with band energies, 5 runs (6 atoms, 432 k-points): from 14 s (bands at 84 k-points) to 31 s (bands at 320 k-points) on 4 vCPUs (AMD EPYC), summing to 2.0 min.", "r²SCAN single point with band energies, 2 runs (6 atoms, 432 k-points): 11 s (bands at 462 k-points) and 17 s (bands at 1,200 k-points) on 16 vCPUs (AMD EPYC).", "BoltzTraP2, band interpolation and Boltzmann transport, 4 runs (6 atoms, 7 bands): from 8 s (84 irreducible k-points) to 14 s (1,200 irreducible k-points) on 4 vCPUs (AMD EPYC), summing to 40 s.", "Together these used 18 vCPU-minutes."]}}